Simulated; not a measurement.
{"formula": "RbPbI3", "space_group": "Pnma", "property": "lattice thermal conductivity", "of": {"temperature_K": 600}, "method": {"name": "the phonons' Boltzmann equation with three-phonon, four-phonon and isotope scattering, and wave-like tunnelling between branches, on forces from r²SCAN+rVV10", "program": "The DFT code, phono3py 4.13 and FourPhonon 1.3, with our own scripts for the force constants", "known_error": "In our tests near 300 K, some in PBEsol, crystals that were too anharmonic for this method or had imaginary modes came out at 0.3 to 4 times the measured value."}, "notes": ["The crystal is taken as perfectly ordered, and any mixing of its elements on one kind of site, as in a solid solution, would usually lower the conductivity, and greatly if their masses differ widely.", "An element's sites are numbered in the order in which the structure lists them.", "Wavevectors q are in the reciprocal axes of the conventional cell.", "The vibrations are calculated without spin–orbit coupling, which can shift them with such heavy atoms.", "The remaining notes are on the crystal's structure and ground state.", "Without spin–orbit coupling, the gap in r²SCAN+rVV10 of a halide of Tl or Pb is typically about 10% too narrow.", "With spin–orbit coupling a gap in r²SCAN+rVV10 is usually too narrow, so it needn't be nearer the real one than the gap without."], "caution": "Some of these results are doubtful; see the notes after them.", "structure": {"cell": {"a": 10.233, "b": 4.769, "c": 17.35}, "sites": [["Rb", "4c", 0.0866, 0.25, 0.1748], ["Pb", "4c", 0.3342, 0.25, 0.9412], ["I", "4c", 0.1917, 0.25, 0.7847], ["I", "4c", 0.3429, 0.25, 0.5104], ["I", "4c", 0.4722, 0.25, 0.1165]], "relaxed_in": "r²SCAN+rVV10", "starting_structure": "a calculated one from the Materials Project"}, "values": {"conductivity_W_per_m_K": null}, "ground_state": {"method": "r²SCAN+rVV10", "program": "dft", "energy_above_hull_meV_per_atom": 0, "magnetic_order": "none"}, "notes_on_the_results": {"notes": ["The conductivity isn't settled, since in displacements as large as thermal motion's at 600 K the cubic forces are 43.0% of the harmonic ones, and we trust force constants of the lattice at rest only up to 30%. The fitted force constants give no imaginary phonon.", "Its phonons' widths are on average 15.7% of their frequencies, counting none as over 100%, where we trust this perturbation theory only up to 8%. Without four-phonon scattering, whose calculated rates are unsure once they are so high, the mean width would be 8.3%. The solution itself came to 0.21 W/(m K), as a mean over directions. That and the figures below may be far off, and count as no values. In our tests, crystals that were too anharmonic mostly came out at 0.4 to 0.9 times their measured conductivities, but CuI at 4 times. The force constants were fitted to the forces in 70 randomly displaced supercells, with Born charges found by perturbation theory with r²SCAN.", "By direction, the solution came to 0.19 W/(m K) along a, 0.28 along b and 0.17 along c.", "The heat capacity is 0.98 MJ/(m³ K). In displacements as large as classical thermal motion's, the cubic forces are 43% of the harmonic ones. The strongest bonds set that figure, which says little of a loosely held atom. Over all the modes, most of which carry little heat, the phonons' widths are on average 15.7% of their frequencies, and would be 8.3% without four-phonon scattering. Four-phonon collisions make 31% of the scattering of those that carry the heat.", "Half of the heat is carried by phonons below 20 cm⁻¹, and nine tenths below 74, in a spectrum that reaches 124. Half is carried by free paths of over 2.0 nm, in modes that hold 1.5% of the heat capacity. Half is carried by phonons that are faster than 0.93 km/s, and half by those that live longer than 2.0 ps. These medians follow whichever modes still carry the heat, so more scattering can raise them.", "By frequency, in steps of 10 cm⁻¹ from zero, the shares of the heat are 18, 31, 20, 10, 6, 2, 2, 3, 2 and 2%, with 4% above 100. By branch, counted from the lowest at each wavevector, the first 6 carry 22, 14, 13, 7, 6 and 2%, and the other 54 together 36%.", "These are the 8 modes with the largest shares of the heat on this mesh of 315 wavevectors, each with its number of equivalent wavevectors, its frequency, speed and lifetime, and their joint share: branch 3 at q = (0, 1/15, 0), ×2, 11 cm⁻¹, 2.3 km/s, 17 ps, 4.7%; branch 3 at q = (1/7, 0, 0), ×2, 9 cm⁻¹, 1.8 km/s, 13 ps, 2.3%; branch 1 at q = (1/7, 1/15, 0), ×4, 5 cm⁻¹, 0.90 km/s, 24 ps, 1.8%; branch 5 at q = (0, 1/15, 1/3), ×4, 18 cm⁻¹, 2.0 km/s, 3.3 ps, 1.7%; branch 1 at q = (0, 1/15, 1/3), ×4, 10 cm⁻¹, 1.2 km/s, 8.6 ps, 1.6%; branch 1 at q = (1/7, 1/15, 1/3), ×8, 9 cm⁻¹, 1.1 km/s, 6.4 ps, 1.6%; branch 1 at q = (1/7, 2/15, 0), ×4, 11 cm⁻¹, 1.6 km/s, 6.7 ps, 1.5%; branch 1 at q = (0, 1/15, 0), ×2, 6 cm⁻¹, 1.2 km/s, 18 ps, 1.5%. The modes nearest Γ also stand for the longer waves that the mesh misses, so their shares, and those of the lowest frequencies, depend on the mesh. The four-phonon rates are sampled at random, so the lifetime and share of a mode that is scattered mostly that way can be far off.", "It would be 23% higher without four-phonon scattering, the same with one isotope of each element, and the same by relaxation times, which treat every collision as resisting the flow. Tunnelling between modes gives 57% of it, or 0.12 W/(m K), which is left out of the shares of the heat above. Our own correction for the longest sound waves, which phono3py's mesh samples poorly, gives 5% of the conductivity. In grains of 100 nm, whose walls scatter every phonon, it is 0.21 W/(m K), or 100% as much. That includes 0.12 W/(m K) of tunnelling, which was calculated again with the walls' scattering added to the modes' widths. Of the heat in those grains, tunnelling aside, half is carried below 22 cm⁻¹ and nine tenths below 75, and the lowest three branches carry 46%. With tunnelling, the conductivity within such a grain is 0.18 W/(m K) along a, 0.27 along b and 0.16 along c. Tunnelling isn't calculated again for the mean values without four-phonon scattering and with one isotope of each element, but is held at 0.12 W/(m K).", "By the fitted force constants, the lowest optical mode at Γ is 16 cm⁻¹, with 57% of its kinetic energy on I (33% on I1 and 15% on I2), 26% on Rb and 17% on Pb; and the lowest mode of the waves that double the cell, at q = (0, 0, 1/2), is 10 cm⁻¹, moving the atoms mostly along a, with 57% of its kinetic energy on I (20% on I2 and 19% on I1), 30% on Pb and 13% on Rb. Under 40 cm⁻¹ the fit can be off by tens of cm⁻¹, and can hide a weak instability. A mode can be low because its atoms are heavy, so these shares needn't show which atom is held most loosely.", "At 600 K its phonons are strongly damped. Heat then also shifts their frequencies, which is left out, and can change the value by a third or more.", "A separate calculation of its harmonic spectrum, by frozen waves, found no imaginary mode at its own wavevectors.", "The remaining notes are on the crystal's structure and ground state.", "The ground state's band edges weren't searched for again with spin–orbit coupling, so its gap with that may be too wide."]}, "run_times": {"this_property": ["Drawing of randomly displaced supercells: 2 s on 4 vCPUs (AMD EPYC).", "r²SCAN+rVV10 single point, 74 runs: from 9 s (60 atoms, 2 k-points) to 51 s (100 atoms, 2 k-points) on 16 vCPUs, summing to 29 min.", "r²SCAN DFPT permittivity and Born charges with their ground state (20 atoms, 20 k-points, further k-points of its own for the field's response): 63 s on 16 vCPUs (AMD EPYC).", "phono3py and FourPhonon, phonon Boltzmann transport with three-phonon scattering and randomly sampled four-phonon processes, after a fit of force constants to given forces (20 atoms, 315 three-phonon q-points): 5.0 min on 16 vCPUs (AMD EPYC).", "Together these used 9.2 vCPU-hours."]}}